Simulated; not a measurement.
{"material": "a (001) superlattice of rutile TiO₂ and SnO₂, with 1 and 1 planes of cations in turn, stress-free", "wanted": "its energy against competing phases", "series": ["a (hkl) superlattice of rutile TiO₂ and SnO₂, with 1 and 1 planes of cations in turn, stress-free: the layers' plane changes", "a (001) superlattice of rutile TiO₂ and another oxide, with 1 and 1 planes of cations in turn, stress-free: that oxide changes", "a (001) superlattice of rutile TiO₂ and SnO₂, stress-free: the number of planes of each changes"], "method": "Plane-wave PAW DFT in VASP 6.6.1 (a patched build, r10), at 0 K and without spin, in a neutral periodic cell, Ti₄Sn₄O₁₆. It has a cutoff of 600 eV, mostly the GW potentials, a correction for Pulay stress, and 16 k-points, moved a quarter of a step off Γ. The learned potential PET-MAD searched for distortions from 34 shaken starts, and PBEsol relaxed its lowest minimum. Each functional relaxed the atoms and the lattice itself, and went on downhill wherever a vibration at Γ was unstable, alone or with a strain, whose stiffness was taken from the learned potential. So only distortions with this cell's period were tried. Each other phase has its own search and relaxations, in a cell and on a k-mesh of its own. HSE06's energies are for the r²SCAN+rVV10 structures, as PBEsol's on a fine k-mesh plus the hybrid's change from it on a coarse one.", "definitions": "A formula unit is that of the undoped host, TiO₂, with its share of any added or missing atoms. Energies have no zero-point or thermal part, and no surfaces. A cell's framework is the bonds of the cations on Ti's sites, up to 1.3 times each one's mean length. The cell counts as its phase while it keeps most of the ideal framework's bonds, gains few others, and keeps roughly its shape, so it may be tilted, distorted, or rebuilt around a dopant. Coordinations are Hoppe's effective ones. Other compounds of these elements, which weren't tried, may lie lower.", "known_errors": ["Against measurements, where the first method is judged by marks that were set beforehand.", "The enthalpy from undoped rutile to anatase, brookite and α-PbO₂-type TiO₂, in r²SCAN+rVV10, PBEsol, the LDA and HSE06: 3 changes are off by 169%, 287%, 240% and 305% of their mean size (mark 50%); the sign is right in 0, 0, 0 and 0 of 3 (mark 100%). That misses.", "No superlattice has a check against measurements.", "No energy of splitting has a check against measurements.", "In four cases, finer k-meshes moved these energies by up to 1.5 meV per formula unit (6% of that difference), and HSE06's by up to 4 meV (1% of that one).", "The learned potential slightly favours polar forms. Of the first 135 cells that were searched again from another seed, two ended lower, by 1 and 4 meV per formula unit. "], "a_formula_unit_could_split_into": {"rutile TiO₂": 0.5, "rutile SnO₂": 0.5}, "its energy over the compounds into which it could split, in meV per formula unit": {"r²SCAN+rVV10": 53.4, "PBEsol": 52.7, "LDA": 59.0, "HSE06": 51.0, "methods_agree_on_the_sign": "yes"}, "each_phase_in_r²SCAN+rVV10": {"rutile": {"space_group": "Cmm2", "a_b_c_A": [4.678, 4.678, 3.076], "volume_per_formula_unit_A3": 33.66, "mean_bond_A_and_coordination": {"Sn": [2.051, 6.0], "Ti": [1.957, 5.7]}, "framework's_bonds": {"ideal": 48, "lost": 0, "new": 0}, "largest_shift_from_an_ideal_site_A": 0.11, "HSE06_gap_eV": 3.59}, "rutile TiO₂": {"space_group": "P4_2/mnm", "a_b_c_A": [4.584, 4.584, 2.951], "volume_per_formula_unit_A3": 31.0, "mean_bond_A_and_coordination": {"Ti": [1.954, 6.0]}, "framework's_bonds": {"ideal": 48, "lost": 0, "new": 0}, "largest_shift_from_an_ideal_site_A": 0.0, "HSE06_gap_eV": 3.4}, "rutile SnO₂": {"space_group": "P4_2/mnm", "a_b_c_A": [4.747, 4.747, 3.201], "volume_per_formula_unit_A3": 36.07, "mean_bond_A_and_coordination": {"Sn": [2.061, 6.0]}, "framework's_bonds": {"ideal": 48, "lost": 0, "new": 0}, "largest_shift_from_an_ideal_site_A": 0.01, "HSE06_gap_eV": 2.91}}, "run_times": ["a search with the learned potential PET-MAD, 3 runs (24 atoms): 56 to 102 s each on 16 vCPUs (AMD EPYC).", "PBEsol relaxation in VASP, 8 runs (24 atoms): 154 to 585 s each on 16 vCPUs (AMD EPYC, Intel Xeon).", "PBEsol forces on displaced atoms in VASP, 11 runs (24 atoms): 512 to 931 s each on 16 vCPUs (AMD EPYC, Intel Xeon).", "r²SCAN+rVV10 relaxation in VASP, 4 runs (24 atoms): 811 to 1,492 s each on 16 vCPUs (AMD EPYC).", "PBEsol permittivity and Born charges by perturbation theory in VASP, 4 runs (24 atoms): 1,183 to 1,533 s each on 16 vCPUs (AMD EPYC).", "r²SCAN+rVV10 forces on displaced atoms in VASP, 7 runs (24 atoms): 638 to 1,224 s each on 16 vCPUs (AMD EPYC, Intel Xeon).", "r²SCAN+rVV10 relaxation under constant forces in VASP, 5 runs (24 atoms): 962 to 2,144 s each on 16 vCPUs (AMD EPYC, Intel Xeon).", "r²SCAN+rVV10 levels on a fine mesh in VASP (24 atoms): 508 s on 16 vCPUs (AMD EPYC).", "PBEsol relaxation under constant forces in VASP, 2 runs (24 atoms): 340 to 452 s each on 16 vCPUs (AMD EPYC).", "PBEsol levels on a fine mesh in VASP, 4 runs (24 atoms): 183 to 339 s each on 16 vCPUs (AMD EPYC, Intel Xeon).", "LDA relaxation in VASP, 3 runs (24 atoms): 307 to 877 s each on 16 vCPUs (AMD EPYC).", "LDA forces on displaced atoms in VASP, 3 runs (24 atoms): 286 to 532 s each on 16 vCPUs (AMD EPYC, Intel Xeon).", "LDA permittivity and Born charges by perturbation theory in VASP (24 atoms): 3,101 s on 16 vCPUs (AMD EPYC).", "LDA relaxation under constant forces in VASP, 2 runs (24 atoms): 433 to 677 s each on 16 vCPUs (AMD EPYC).", "LDA levels on a fine mesh in VASP (24 atoms): 332 s on 16 vCPUs (AMD EPYC).", "HSE06 single point in VASP, 3 runs (24 atoms): 625 to 667 s each on 32 vCPUs (AMD EPYC, Intel Xeon).", "dielectric-dependent hybrid single point in VASP (24 atoms): 613 s on 32 vCPUs (Intel Xeon)."]}